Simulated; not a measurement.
{"formula": "C18H17FO4", "space_group": "P-1", "property": "relaxed structure and formation energy", "method": {"name": "r²SCAN+rVV10", "program": "dft", "known_error": "On molecular and organic crystals with hydrogen in our tests, none with a Hubbard U, it put 14 formation energies 0.1 eV per atom below their measured enthalpies, and made volumes 5% too small, on average. Its competing phases and elements may have used any of our builds. Put on one zero, their energies agreed within 0.13 meV per atom in nine of ten, but about one magnetic run in fifty ended in another state."}, "notes": ["The hull is built from a list of measured and predicted phases of these elements, in the same method. Most of those were relaxed by a learned potential and then loosely by DFT, which in a few left the potential's cell as it was.", "The formation energy leaves out zero-point energy, which matters with so much hydrogen.", "The cohesive energy is relative to free atoms, and not to free molecules.", "An organic compound can lie far above the hull and still keep, since its bonds change only over high barriers.", "The groups are judged by their atoms' distances, and leave out bonds to metals.", "A label such as C1 counts that element's sites, in the structure's order.", "The formation energy is relative to graphite, H₂ molecules, O₂ molecules and F₂ molecules.", "Our list of phases has no other structure of this formula, so none was compared."], "caution": "Some of these results are doubtful; see the notes after them.", "values": {"formation_energy_eV_per_atom": -0.226, "energy_above_hull_meV_per_atom": 249, "cohesive_energy_eV_per_atom": 5.0, "band_gap_eV": 1.87, "gap_is_direct": false, "least_direct_gap_eV": 1.88, "density_g_per_cm3": 1.51, "volume_Å3_per_atom": 8.67, "magnetic_order": "none", "covalent_groups_of_non_metals_per_formula_unit": {"C18H17FO4": 1}, "dimensions_of_bonding": 0, "is_polar": false, "nearest_neighbours_Å": {"C–H": 1.08, "C–O": 1.24, "C–C": 1.35, "C–F": 1.35}, "neighbours": {"C1, C2, C5, C7, C8, C10, C14 and C16": "1 H at 1.08 Å and 2 C at 1.35 to 1.46 Å (C–C–C 118 to 128°)", "C3 and C9": "3 C at 1.40 to 1.49 Å", "C4, C6, C11 and C15": "1 O at 1.24 to 1.36 Å and 2 C at 1.38 to 1.49 Å", "C12, C17 and C18": "3 H at 1.09 Å and 1 O at 1.42 to 1.43 Å", "C13": "1 F at 1.35 Å and 2 C at 1.38 Å", "H1, H2, H3, H4, H5, H6, H7, H8, H9, H10, H11, H12, H13, H14, H15, H16 and H17": "1 C at 1.08 to 1.09 Å", "O1, O2 and O4": "2 C at 1.35 to 1.43 Å (117 to 118° apart)", "O3": "1 C at 1.24 Å", "F": "1 C at 1.35 Å"}, "lowest_mixture_of_other_formulas": [{"formula": "C", "share_of_atoms": 0.4}, {"formula": "CH4", "space_group": "I-43m", "share_of_atoms": 0.25, "formation_energy_eV_per_atom": -0.258, "structure_is_from": "the Materials Project"}, {"formula": "H2O", "space_group": "R-3", "share_of_atoms": 0.225, "formation_energy_eV_per_atom": -1.067, "structure_is_from": "the Materials Project"}, {"formula": "(H3O)F", "space_group": "Pnma", "share_of_atoms": 0.125, "formation_energy_eV_per_atom": -1.363, "structure_is_from": "the Materials Project"}], "energy_above_that_mixture_meV_per_atom": 249}, "structure": {"cell": {"a": 8.383, "b": 8.685, "c": 10.016, "alpha": 87.84, "beta": 72.46, "gamma": 86.06}, "sites": [["C", "2i", 0.0367, 0.2888, 0.4207], ["C", "2i", 0.0507, 0.1727, 0.0641], ["C", "2i", 0.0533, 0.4214, 0.3355], ["C", "2i", 0.0562, 0.0623, 0.165], ["C", "2i", 0.0667, 0.406, 0.8267], ["C", "2i", 0.0864, 0.5328, 0.724], ["C", "2i", 0.1571, 0.2392, 0.4843], ["C", "2i", 0.1894, 0.3701, 0.8867], ["C", "2i", 0.1907, 0.2573, 0.9948], ["C", "2i", 0.1969, 0.5044, 0.314], ["C", "2i", 0.208, 0.0286, 0.1977], ["C", "2i", 0.2372, 0.9671, 0.7631], ["C", "2i", 0.2977, 0.3234, 0.4582], ["C", "2i", 0.3212, 0.4553, 0.3741], ["C", "2i", 0.3375, 0.2282, 0.0354], ["C", "2i", 0.3472, 0.112, 0.1332], ["C", "2i", 0.3504, 0.8824, 0.3371], ["C", "2i", 0.3928, 0.6937, 0.9734], ["H", "2i", 0.0468, 0.6558, 0.1451], ["H", "2i", 0.0651, 0.8014, 0.9611], ["H", "2i", 0.0742, 0.7751, 0.5627], ["H", "2i", 0.1398, 0.1397, 0.5543], ["H", "2i", 0.211, 0.6112, 0.2535], ["H", "2i", 0.2514, 0.9858, 0.8662], ["H", "2i", 0.2625, 0.8453, 0.7353], ["H", "2i", 0.3006, 0.4351, 0.8477], ["H", "2i", 0.3222, 0.0388, 0.686], ["H", "2i", 0.3188, 0.793, 0.4181], ["H", "2i", 0.3174, 0.5979, 0.0213], ["H", "2i", 0.3206, 0.8035, 1.0031], ["H", "2i", 0.3849, 0.9847, 0.38], ["H", "2i", 0.4328, 0.5179, 0.3601], ["H", "2i", 0.4546, 0.8392, 0.2491], ["H", "2i", 0.4613, 0.0883, 0.1609], ["H", "2i", 0.4315, 0.682, 0.8596], ["O", "2i", 0.074, 0.0194, 0.7593], ["O", "2i", 0.2033, 0.9165, 0.2952], ["O", "2i", 0.2152, 0.6051, 0.6876], ["O", "2i", 0.4669, 0.3181, 0.9741], ["F", "2i", 0.4166, 0.2756, 0.5189]], "relaxed_in": "r²SCAN+rVV10", "before_relaxation": {"source": "a measured one from the Crystallography Open Database", "space_group": "P-1", "cell": {"a": 8.533, "b": 8.84, "c": 10.147, "alpha": 87.05, "beta": 73.31, "gamma": 85.92}, "sites": [["C", "2i", 0.0374, 0.2905, 0.4212], ["C", "2i", 0.0487, 0.1737, 0.0646], ["C", "2i", 0.0547, 0.4209, 0.3354], ["C", "2i", 0.0556, 0.0634, 0.1646], ["C", "2i", 0.0633, 0.4063, 0.8286], ["C", "2i", 0.0819, 0.5333, 0.726], ["C", "2i", 0.1562, 0.2412, 0.4852], ["C", "2i", 0.1831, 0.3717, 0.889], ["C", "2i", 0.186, 0.2569, 0.9963], ["C", "2i", 0.1957, 0.502, 0.3141], ["C", "2i", 0.2052, 0.0288, 0.1965], ["C", "2i", 0.232, 0.9673, 0.7673], ["C", "2i", 0.2942, 0.3232, 0.4593], ["C", "2i", 0.3177, 0.4528, 0.3752], ["C", "2i", 0.3304, 0.2259, 0.035], ["C", "2i", 0.3415, 0.1101, 0.1319], ["C", "2i", 0.3478, 0.883, 0.3349], ["C", "2i", 0.4043, 0.695, 0.9742], ["H", "2i", 0.03, 0.649, 0.1488], ["H", "2i", 0.0489, 0.8063, 0.9584], ["H", "2i", 0.0555, 0.7642, 0.5643], ["H", "2i", 0.1432, 0.1556, 0.5437], ["H", "2i", 0.2078, 0.5897, 0.2584], ["H", "2i", 0.2405, 0.9815, 0.8581], ["H", "2i", 0.2511, 0.8616, 0.7468], ["H", "2i", 0.2753, 0.4281, 0.8584], ["H", "2i", 0.3122, 0.0245, 0.7015], ["H", "2i", 0.3283, 0.8057, 0.4067], ["H", "2i", 0.3352, 0.6135, 0.0136], ["H", "2i", 0.3434, 0.7903, 0.9965], ["H", "2i", 0.378, 0.9731, 0.3682], ["H", "2i", 0.4122, 0.5055, 0.36], ["H", "2i", 0.4351, 0.848, 0.2576], ["H", "2i", 0.4399, 0.0877, 0.1531], ["H", "2i", 0.442, 0.6866, 0.876], ["O", "2i", 0.072, 0.0183, 0.7605], ["O", "2i", 0.2022, 0.9162, 0.2934], ["O", "2i", 0.2079, 0.6033, 0.6919], ["O", "2i", 0.4586, 0.3132, 0.9718], ["F", "2i", 0.4121, 0.2749, 0.5201]]}}, "measured": ["Measured at an unlisted temperature: a = 8.533 Å, b = 8.840 Å, c = 10.147 Å, α = 87.05°, β = 73.31° and γ = 85.92° (Acta Crystallographica E, 2007; COD 2211940). The relaxed volume is 5.1% smaller. In the measured cell, the relaxed fractional coordinates put every atom but H within 0.11 Å of its measured place, and every H within 0.23 Å. A measured place of H is often rough, above all where it was found with X-rays, which hardly see H and put it too near the atom that it is bonded to."], "notes_on_the_results": {"notes": ["DFT reaches this structure both by itself and after a learned potential has taken the relaxation's first steps. No distortion of lower symmetry was looked for, except any that an order of spins or orbitals brings, so the crystal may be unstable against one.", "Its volume ends 5% smaller than in the measured structure from which it began. The calculation leaves out thermal and zero-point expansion.", "The strongest bonds, judged by their lengths, form separate C₁₈H₁₇O₄F groups, and the shortest contact between those is H–H at 2.14 Å. Between atoms other than H it is C–F at 2.99 Å.", "No moments survive from a start with parallel spins.", "The band gap is indirect, from Γ to a point near k = (0.24, 0.3, 0.11). At their nearest, the two edges' k-points lie 0.27 Å⁻¹ apart. The least direct gap lies at Γ. Here k is in the reciprocal axes of the conventional cell.", "In our tests on crystals of molecules, so narrow a gap in r²SCAN+rVV10 was typically 25 to 40% narrower than HSE06's, which may itself be too narrow."]}, "run_times": {"relaxation_and_ground_state": ["The learned potential PET-MAD, first guess at the structure, which DFT may not use (80 atoms): 41 s on 4 vCPUs (Intel Xeon).", "r²SCAN+rVV10 single point, 2 runs (80 atoms, 18 k-points, spin-polarised): 19 to 45 s each on 16 vCPUs (Intel Xeon).", "r²SCAN+rVV10 relaxation, 4 runs (80 atoms): from 22 s (18 k-points, 2 steps) to 88 s (18 k-points, 13 steps) on 16 vCPUs (Intel Xeon), summing to 3.2 min.", "r²SCAN+rVV10 single point with band energies, 3 runs (80 atoms, 18 k-points): from 13 s (bands at 15 k-points) to 49 s (bands at 69 k-points) on 16 vCPUs (Intel Xeon), summing to 78 s.", "Together these used 92 vCPU-minutes."]}}